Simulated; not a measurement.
{"material": "amorphous Si₅₇H₁₇C₁₅N₁₁ at 2.375 g/cm³", "family": "covalent amorphous films", "design": {"base": "Si", "second": "N", "second_percent": 11, "third": "H", "third_percent": 17, "fourth": "C", "fourth_percent": 15, "packing": 98}, "nominal_atomic_percent": {"C": 15.0, "H": 17.0, "N": 11.0, "Si": 57.0}, "method": "One cell of this glass, which learned potentials quenched from the melt and DFT then relaxed. One cell's values scatter about the glass's. Springs hindered gas molecules from forming while it was hot, and where there is Si they also hinder any O from bonding to C or H. The density is an input. So fast a quench leaves far more dangling bonds than a real film has, and the composition may really crystallise or unmix. VASP then calculated the cells in r²SCAN+rVV10 at one k-point, without spin. A cell counts as relaxed if no force is over 0.15 eV/Å. A learned potential proposes how the ions follow a strain or a field, and directions in which it slides are pinned. That can leave one cell's modulus a fifth too high. The moduli are Voigt's averages, an upper bound. Neighbours are counted within 0.4 Å of the sum of their covalent radii but not across four-membered rings, and their means are over the atoms other than hydrogen. The mean bond length averages each kind of bond's median, and leaves out bonds to hydrogen. The formation energy is from the elements' crystals and molecules, whose runs had their own cutoff and k-meshes, with no correction. The electrons' responses are plain r²SCAN's. The spectrum is of independent electrons on a finer mesh, with the empty bands raised by HSE06's shift. The index is at 633 nm, from ε∞ in a finite field, with that spectrum's dispersion. A defect's absorption can pull a cell's index below √ε∞.", "check_against_measurements": {"summary": "Against measurements on deposited films, at their measured densities, this method's mean error, and its root-mean-square error in a change, were: Young's modulus 15% high and 31% (9 cases, and 4 with no value); index 31% high and 76% (10 cases, and 7 with no value); dielectric constant κ 4% low and 23% (13 cases, and 1 with no value). Over amorphous materials of all sorts, they were 1% high and 2% for 50 bond lengths, and 1% high and 13% for 53 coordination numbers. The index did no better than predicting no change. No formation energy or thermal conductivity was compared.", "properties": {"Young's modulus": {"bar": "missed, with an error in a change of 31%, against a bar of 22% and 143% for predicting no change", "least_change_taken_as_resolved": "37%"}, "dielectric constant κ": {"bar": "missed, with an error in a change of 23%, against a bar of 15% and 40% for predicting no change", "least_change_taken_as_resolved": "27%"}, "mean bond length": {"bar": "missed, with an error in a change of 2.7% among films, against a bar of 2% and 22% for predicting no change", "least_change_taken_as_resolved": "4%"}, "mean coordination number": {"bar": "missed, with an error in a change of 13% (15% among films), against a bar of 10% and 69% for predicting no change", "least_change_taken_as_resolved": "17%"}}, "failed": {"refractive index": "an error in a change of 76%, against a bar of 3.5% and 18% for predicting no change"}}, "atoms_in_the_cell": {"C": 17, "H": 20, "N": 12, "Si": 65}, "density_g_per_cm3": 2.375, "youngs_modulus_gpa": 139.687, "mean_coordination": 3.872, "mean_bond_length_angstrom": 2.064, "formation_energy_ev_per_atom": -0.05, "pressure_gpa": -1.409, "static_dielectric_constant": 11.368, "refractive_index": 3.256, "bulk_modulus_gpa": 80.134, "shear_modulus_gpa": 57.747, "electronic_dielectric_constant": 8.662, "hse06_gap_between_levels_at_gamma_ev": 1.201, "failures": [], "structure_from_the_learned_potential": {"cubic_cell_side_angstrom": 11.575, "positions_angstrom": {"C": [[2.193, 1.067, 6.934], [1.326, 2.998, 0.241], [3.264, 0.004, 9.591], [5.123, 6.082, 2.664], [2.125, 1.403, 2.864], [0.477, 6.606, 6.984], [2.177, 7.216, 2.667], [10.337, 4.738, 0.175], [3.847, 2.837, 5.042], [1.167, 11.405, 0.344], [0.338, 1.343, 9.468], [3.286, 5.934, 5.241], [4.196, 4.23, 0.07], [0.189, 4.307, 9.109], [10.732, 6.984, 1.79], [2.621, 4.298, 2.632], [11.272, 7.186, 10.065]], "H": [[7.02, 6.322, 4.686], [8.374, 3.781, 7.133], [9.629, 7.395, 5.792], [5.031, 8.374, 11.337], [3.717, 7.164, 0.406], [5.069, 7.985, 5.078], [8.976, 4.72, 9.325], [2.206, 6.265, 9.101], [7.496, 0.026, 0.408], [3.042, 8.831, 4.701], [9.433, 4.074, 4.964], [4.384, 5.092, 9.005], [6.468, 2.652, 5.825], [8.675, 8.804, 1.896], [11.03, 1.342, 4.068], [3.644, 10.179, 0.327], [3.066, 8.833, 10.026], [0.613, 10.915, 4.613], [3.293, 1.206, 0.529], [5.02, 4.478, 6.885]], "N": [[1.548, 8.643, 0.236], [4.816, 2.197, 2.28], [2.893, 2.868, 9.311], [4.865, 1.838, 7.694], [1.562, 5.805, 0.251], [2.499, 10.099, 2.594], [10.476, 9.551, 0.051], [0.551, 9.993, 9.415], [0.459, 5.552, 4.241], [1.448, 3.992, 6.444], [0.196, 8.354, 4.605], [10.97, 9.954, 2.439]], "Si": [[2.134, 2.534, 5.79], [2.281, 10.074, 0.886], [7.307, 6.692, 0.128], [4.859, 0.718, 10.6], [5.075, 2.609, 0.612], [7.742, 9.073, 6.188], [5.317, 8.026, 2.691], [6.268, 5.253, 3.953], [7.281, 0.053, 3.871], [7.483, 7.403, 9.464], [10.029, 1.659, 10.111], [6.401, 9.457, 4.275], [3.314, 1.433, 8.362], [11.274, 3.44, 1.145], [3.135, 8.652, 3.238], [5.195, 1.896, 5.991], [5.552, 11.182, 5.797], [0.369, 1.282, 7.568], [6.356, 7.421, 7.38], [6.111, 11.07, 0.582], [10.095, 4.043, 10.031], [9.999, 0.092, 7.132], [2.845, 9.14, 6.922], [10.11, 8.718, 1.548], [0.205, 8.855, 10.69], [1.894, 1.388, 1.013], [10.946, 9.691, 8.079], [1.441, 5.551, 5.742], [10.133, 6.511, 6.887], [11.441, 6.19, 0.121], [9.971, 1.453, 0.948], [0.017, 3.561, 7.362], [8.269, 0.966, 8.541], [9.231, 5.718, 1.364], [3.659, 9.771, 9.064], [5.997, 2.113, 9.033], [4.544, 4.535, 5.482], [11.185, 9.93, 4.125], [0.636, 8.385, 6.389], [1.249, 2.945, 9.929], [4.217, 7.357, 6.151], [9.203, 10.672, 5.193], [6.164, 8.71, 0.656], [9.779, 7.709, 8.906], [8.057, 4.166, 2.787], [6.936, 10.743, 7.674], [0.753, 6.123, 8.84], [0.778, 2.026, 4.011], [11.056, 10.955, 1.009], [7.275, 3.413, 0.551], [5.602, 5.22, 0.969], [0.76, 4.173, 3.174], [2.453, 4.373, 0.753], [8.113, 1.905, 2.271], [2.313, 7.231, 0.829], [3.325, 5.882, 3.306], [3.449, 2.724, 3.197], [1.31, 11.454, 10.05], [3.056, 11.221, 5.868], [5.942, 9.169, 8.983], [5.278, 0.517, 2.617], [3.065, 11.48, 3.463], [4.313, 3.83, 9.786], [9.576, 4.309, 6.437], [0.41, 7.068, 3.36]]}}, "structure_relaxed_by_dft": {"cubic_cell_side_angstrom": 11.575, "positions_angstrom": {"C": [[2.179, 1.043, 6.948], [1.358, 3.006, 0.228], [3.286, 11.571, 9.6], [5.106, 6.096, 2.678], [2.12, 1.413, 2.862], [0.46, 6.591, 6.988], [2.153, 7.227, 2.676], [10.343, 4.729, 0.168], [3.844, 2.821, 5.036], [1.181, 11.416, 0.348], [0.346, 1.346, 9.473], [3.278, 5.923, 5.253], [4.213, 4.253, 0.056], [0.201, 4.308, 9.103], [10.726, 6.978, 1.796], [2.608, 4.306, 2.628], [11.28, 7.183, 10.073]], "H": [[7.061, 6.288, 4.677], [8.358, 3.736, 7.132], [9.631, 7.336, 5.772], [5.03, 8.381, 11.281], [3.739, 7.169, 0.45], [5.053, 8.0, 5.079], [8.976, 4.721, 9.304], [2.219, 6.292, 9.104], [7.533, 11.517, 0.451], [3.003, 8.822, 4.704], [9.466, 4.001, 4.99], [4.319, 5.164, 8.99], [6.464, 2.675, 5.765], [8.664, 8.794, 1.937], [11.029, 1.349, 4.083], [3.664, 10.191, 0.323], [3.041, 8.802, 10.037], [0.634, 10.933, 4.612], [3.328, 1.192, 0.532], [5.04, 4.465, 6.884]], "N": [[1.561, 8.657, 0.245], [4.814, 2.226, 2.268], [2.918, 2.861, 9.296], [4.882, 1.811, 7.666], [1.571, 5.815, 0.249], [2.512, 10.115, 2.596], [10.488, 9.546, 0.068], [0.546, 9.997, 9.42], [0.456, 5.553, 4.243], [1.443, 3.974, 6.448], [0.164, 8.369, 4.616], [10.969, 9.973, 2.447]], "Si": [[2.144, 2.513, 5.802], [2.3, 10.09, 0.887], [7.3, 6.702, 0.123], [4.882, 0.716, 10.627], [5.103, 2.63, 0.601], [7.703, 9.119, 6.182], [5.304, 8.045, 2.721], [6.244, 5.249, 3.963], [7.38, 0.102, 3.695], [7.464, 7.435, 9.46], [10.045, 1.656, 10.114], [6.416, 9.531, 4.234], [3.333, 1.413, 8.352], [11.315, 3.447, 1.125], [3.118, 8.655, 3.245], [5.227, 1.856, 5.954], [5.463, 11.146, 5.858], [0.359, 1.261, 7.571], [6.36, 7.388, 7.343], [6.118, 11.066, 0.651], [10.1, 4.054, 10.016], [9.973, 0.094, 7.139], [2.791, 9.107, 6.944], [10.104, 8.722, 1.568], [0.214, 8.855, 10.699], [1.928, 1.398, 1.01], [10.92, 9.692, 8.094], [1.437, 5.539, 5.75], [10.113, 6.488, 6.898], [11.447, 6.189, 0.133], [10.042, 1.466, 0.923], [0.011, 3.546, 7.371], [8.232, 0.984, 8.6], [9.22, 5.707, 1.364], [3.638, 9.743, 9.074], [5.98, 2.164, 9.02], [4.536, 4.516, 5.49], [11.177, 9.964, 4.136], [0.608, 8.371, 6.4], [1.275, 2.953, 9.922], [4.214, 7.364, 6.147], [9.194, 10.68, 5.197], [6.115, 8.7, 0.668], [9.775, 7.703, 8.926], [7.952, 4.15, 2.694], [6.919, 10.75, 7.701], [0.764, 6.126, 8.841], [0.78, 2.028, 4.017], [11.076, 10.954, 1.007], [7.322, 3.362, 0.466], [5.594, 5.248, 0.972], [0.756, 4.172, 3.177], [2.474, 4.385, 0.744], [8.203, 1.882, 2.228], [2.319, 7.239, 0.839], [3.304, 5.887, 3.309], [3.443, 2.741, 3.19], [1.324, 11.458, 10.054], [3.038, 11.184, 5.902], [5.907, 9.141, 8.916], [5.286, 0.564, 2.711], [3.06, 11.498, 3.488], [4.314, 3.883, 9.753], [9.56, 4.28, 6.454], [0.392, 7.075, 3.369]]}}, "run_times": ["melt and quenches on learned NEPs in LAMMPS, and an anneal on PET-MAD-S 1.6, 6 runs (114 to 116 atoms): 5,305 to 7,569 s each on 4 vCPUs (AMD EPYC).", "r²SCAN+rVV10 relaxation in VASP, 4 runs (114 atoms): 320 to 783 s each on 16 vCPUs (AMD EPYC, Intel Xeon).", "r²SCAN response to a field in VASP, 3 runs (114 atoms): 1,252 to 2,018 s each on 16 vCPUs (AMD EPYC).", "r²SCAN+rVV10 force constants in VASP, 3 runs (114 atoms): 617 to 1,367 s each on 16 vCPUs (AMD EPYC, Intel Xeon).", "r²SCAN+rVV10 elastic constants in VASP, 4 runs (114 atoms): 878 to 1,702 s each on 16 vCPUs (AMD EPYC, Intel Xeon).", "HSE06 levels in VASP, 3 runs (114 atoms): 95 to 151 s each on 16 vCPUs (AMD EPYC, Intel Xeon).", "r²SCAN optical spectrum in VASP, 3 runs (114 atoms): 456 to 468 s each on 16 vCPUs (AMD EPYC, Intel Xeon)."]}